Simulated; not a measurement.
{"formula": "Hf5FeRu4", "space_group": "P4/mmm", "property": "Bader charges", "method": {"name": "r²SCAN, with Bader's analysis of the density", "program": "our DFT code", "known_error": "In our tests on over 100 crystals, our DFT code's and VASP's mean charges of an element differed by 0.01 e in the median, and by about 0.3 e at most, in perchlorates, where our DFT code's match a calculation with all the electrons."}, "notes": ["Sites are numbered by element in the order of the structure's list, and are given only where an element's atoms differ by 0.05 e or more.", "A Bader charge is not an oxidation state: in a salt it's usually smaller, and in an alloy it also counts how the atoms share the space.", "Our own script averages the atoms' charges, and gives any maximum of the density on a bond between two like atoms of a non-metal or metalloid to those atoms.", "Electrons between the atoms, as in an electride, count as an atom's unless the density has a maximum there.", "The values leave out spin–orbit coupling.", "The remaining notes are on the crystal's structure and ground state.", "r²SCAN puts the magnetic metals Cr, Fe and Co too low in energy beside many of their compounds, so one that has been made can seem unstable, most of all where that element is among its competing phases.", "r²SCAN can give a metal moments that are too large, or that the real one lacks, and can choose the wrong order."], "structure": {"cell": {"a": 3.216, "c": 16.038}, "sites": [["Hf", "1a", 0, 0, 0], ["Hf", "2g", 0, 0, 0.2024], ["Hf", "2g", 0, 0, 0.4044], ["Fe", "1d", 0.5, 0.5, 0.5], ["Ru", "2h", 0.5, 0.5, 0.1008], ["Ru", "2h", 0.5, 0.5, 0.3022]], "relaxed_in": "r²SCAN", "starting_structure": "a calculated one from the Alexandria database"}, "values": {"mean_charges_e": {"Hf": 1.52, "Fe": -1.24, "Ru": -1.59}, "charges_of_unlike_sites_e": {"Hf1": 1.58, "Hf2": 1.58, "Hf3": 1.43}, "mean_basin_volumes_Å3": {"Hf": 13.0, "Fe": 17.2, "Ru": 20.8}}, "ground_state": {"method": "r²SCAN", "program": "our DFT code", "energy_above_hull_meV_per_atom": 13, "magnetic_order": "antiferromagnetic"}, "run_times": {"this_property": ["Our DFT code, r²SCAN single point with Bader charges (20 atoms, 256 k-points, spin-polarised): 75 s on 16 vCPUs (AMD EPYC)."]}}